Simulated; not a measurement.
{"formula": "Ca4Al6O12S", "space_group": "I-43m", "property": "Pockels effect", "method": {"name": "r²SCAN perturbation theory for χ⁽²⁾, the Raman tensors, the Born charges and the vibrations at Γ, in a clamped cell at 0 K and at low optical frequency", "program": "The DFT code, with our own scripts for combining those by Veithen, Gonze and Ghosez's formula", "known_error": "In our tests on ten bulk crystals with gaps over 1.5 eV in r²SCAN, a main entry was typically 16% from the measured one and 0.6 to 1.3 times it, but three or four times off against films of AlN and GaN, and other entries were rougher."}, "notes": ["r is in Voigt's notation, with x, y and z along a, b and c. Symmetry gives the entries that aren't listed, and all change sign in the inverted crystal.", "Each largest value is over all polarisations of the light and directions of the field. The field's sense, which isn't given, is the one that makes r positive, and its parts' signs follow that.", "A field E changes the refractive index n by −n³rE/2.", "A direction in square brackets is a lattice vector's.", "The remaining notes are on the crystal's structure and ground state.", "The gap in r²SCAN is typically 20 to 30% too narrow, by our tests."], "structure": {"cell": {"a": 9.023}, "sites": [["Ca", "8c", 0.1777, 0.1777, 0.1777], ["Al", "12d", 0.25, 0.5, 0], ["O", "24g", 0.1461, 0.1461, 0.4253], ["S", "2a", 0, 0, 0]], "relaxed_in": "r²SCAN", "starting_structure": "a calculated one from the Materials Project"}, "values": {"largest_r_pm_per_V": 1.04, "largest_n3r_pm_per_V": 4.54, "largest_n3r_over_the_permittivity_along_the_field_pm_per_V": 0.64, "of_the_largest_r": {"light_polarised": "along [111]", "field": "along [111]", "electrons_part_pm_per_V": 0.36, "ions_part_pm_per_V": 0.68, "clamped_permittivity_along_the_field": 7.1, "vibrations_that_give_most": [{"frequency_cm-1": 246, "part_pm_per_V": 0.46, "kinetic_energy": "42% on S, 41% on Ca and 17% on O"}, {"frequency_cm-1": 702, "part_pm_per_V": 0.1, "kinetic_energy": "62% on Al and 38% on O"}, {"frequency_cm-1": 831, "part_pm_per_V": 0.09, "kinetic_energy": "73% on O and 27% on Al"}]}, "r_pm_per_V": {"r41": 0.9}, "electrons_parts_pm_per_V": {"r41": 0.31}, "ions_parts_pm_per_V": {"r41": 0.59}, "refractive_index": 1.636}, "ground_state": {"method": "r²SCAN", "program": "dft", "energy_above_hull_meV_per_atom": 11, "magnetic_order": "none"}, "notes_on_the_results": {"notes": ["The electrons' response keeps r²SCAN's own gap, which is about 4.2 eV on its k-mesh, though a mesh can miss the band edges. The cell is clamped, as above its acoustic resonances, so the part that a piezoelectric strain adds is left out.", "The product n³r is largest for about the same light and field as r.", "The ratio of n³r to the clamped permittivity along the field is largest for about the same light and field as r."]}, "run_times": {"this_property": ["r²SCAN DFPT Raman tensors and χ⁽²⁾ with their ground state (23 atoms, 2×2×2 k-mesh, 3×3×3 k-mesh for the density and further k-points of its own for the field's response): 33 s on 16 vCPUs (AMD EPYC).", "r²SCAN DFPT Γ-point phonons, permittivity and Born charges with their ground state (23 atoms, 3×3×3 k-mesh, further k-points of its own for the field's response): 42 s on 16 vCPUs (AMD EPYC).", "Together these used 20 vCPU-minutes."]}}